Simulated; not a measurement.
{"formula": "Hf", "space_group": "P6_3/mmc", "property": "shifts of the vibrations at Γ with pressure", "method": {"name": "harmonic modes at Γ, from force constants by perturbation theory in r²SCAN, in cells with 2% less and more volume, with the shape and atoms relaxed", "program": "The DFT code, with our own scripts for the modes and their slopes", "known_error": "In our only test on a metal, Sb, the slope was nearly twice the measured one, while in 14 insulators without moments, half of 62 measured slopes, all under 10 cm⁻¹ per GPa, were met within 0.4."}, "notes": ["A Grüneisen parameter is −d ln ν/d ln V, and a slope is that times the frequency over the bulk modulus, both at zero pressure and 0 K.", "In our tests, two codes' Grüneisen parameters differed by up to 0.15 for lines above 170 cm⁻¹, and mostly by up to 0.4 for those from 90 to 150, and none under 90 was compared. For a line near 90 cm⁻¹ that pressure softens fast, they were −5.9 and −4.4.", "In our tests on 20 non-magnetic metals in r²SCAN, 1.5 times the k-points along each axis changed the highest line's Grüneisen parameter by 3% or less in 18, and by 10 and 14% in the other two.", "The k-points can move a metal's low modes far: in our tests a denser mesh raised one by half in one metal, and made a large imaginary one real in another.", "The values leave out spin–orbit coupling.", "The remaining notes are on the crystal's structure and ground state.", "A crystal with this formula and space group has been made, but this one began from another, predicted structure, and needn't have the same arrangement of atoms."], "caution": "Some of these results are doubtful; see the notes after them.", "structure": {"cell": {"a": 3.193, "c": 10.196}, "sites": [["Hf", "2a", 0, 0, 0], ["Hf", "2c", "1/3", "2/3", 0.25]], "relaxed_in": "r²SCAN", "starting_structure": "a calculated one from the Alexandria database"}, "values": {"highest_mode_slope_cm-1_per_GPa": 1.2, "highest_mode_gruneisen_parameter": 1.2, "least_gruneisen_parameter_of_modes_from_50_cm-1": -0.2, "modes": [{"frequency_cm-1": 54, "symmetry": "E2u", "allowed_in": "neither Raman nor infrared", "gruneisen_parameter": -0.2, "slope_cm-1_per_GPa": -0.1}, {"frequency_cm-1": 55, "symmetry": "E2g", "allowed_in": "Raman", "gruneisen_parameter": 0.1, "slope_cm-1_per_GPa": 0.0}, {"frequency_cm-1": 74, "symmetry": "A2u", "allowed_in": "infrared", "gruneisen_parameter": 6.0, "slope_cm-1_per_GPa": 4.0}, {"frequency_cm-1": 76, "symmetry": "E1u", "allowed_in": "infrared", "gruneisen_parameter": 0.1, "slope_cm-1_per_GPa": 0.1}, {"frequency_cm-1": 100, "symmetry": "B2u", "allowed_in": "neither Raman nor infrared", "gruneisen_parameter": 1.3, "slope_cm-1_per_GPa": 1.2}, {"frequency_cm-1": 107, "symmetry": "B1g", "allowed_in": "neither Raman nor infrared", "gruneisen_parameter": 1.2, "slope_cm-1_per_GPa": 1.2}], "bulk_modulus_GPa": 110, "percent_change_of_axes_for_1_percent_of_volume": {"a": 0.32, "c": 0.37}}, "measured": ["Measured on Hf (hexagonal, P63/mmc): bulk modulus 110 GPa.", "Measured on Hf (phase not stated): bulk modulus 109 GPa (measurement temperature between 1 and 300 K).", "Measured on Hf (hcp, P63/mmc): bulk modulus 109 GPa (polycrystal, 298 K)."], "ground_state": {"method": "r²SCAN", "program": "dft", "energy_above_hull_meV_per_atom": 55, "magnetic_order": "none"}, "notes_on_the_results": {"notes": ["If it's really a metal, free electrons largely hide the infrared lines.", "A separate calculation of its harmonic spectrum, by frozen waves, found no imaginary mode at its own wavevectors.", "The remaining notes are on the crystal's structure and ground state.", "Another structure of this formula, a measured one (COD 1539076) in space group P6_3/mmc too but with its atoms arranged differently, lies 55 meV per atom below the crystal."]}, "run_times": {"this_property": ["r²SCAN relaxation in a fixed cell, 5 runs (4 atoms, 3,087 k-points, 1 step): 6 to 17 s each on 16 vCPUs, summing to 62 s.", "r²SCAN DFPT Γ-point phonons with their ground state, 3 runs (4 atoms, 3,087 k-points): 5.0 to 6.5 min each on 16 vCPUs, summing to 17 min.", "Together these used 4.9 vCPU-hours."]}}